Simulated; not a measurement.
{"film": "RuSi", "face": "CsCl-type RuSi(110)", "precursor": "RuF5", "co_reactants": ["SiH4", "H2"], "about": "A calculated cycle of thermal atomic layer deposition (ALD), in growth on one face of the film itself, so it says nothing of nucleation on another material. Its values are calculated, and use a measurement only where they say so. The precursor and the process may never have been tried, and volatility wasn't calculated. * marks an adsorbed species, (g) a gas and (s) a solid. Formulas show which atoms are joined, and no multiple bonds.", "caveat": "In rev-vdW-DF2's tests of this slab with Cl, CO and an adatom, a finer k-mesh than the energies' moved an energy of adsorption by up to 0.03 eV (1.5%), a wider cell (where the site was the same) by 0.02 eV (1.1%), and more held layers by 0.04 eV (2.2%), where the percentages are of those energies' mean size. The film is taken to be this form of the crystal, though it may grow in another, or be amorphous.", "series": ["Thermal ALD on CsCl-type RuSi(110) with SiH4 and then H2, in which the metal's precursor changes", "Thermal ALD on CsCl-type RuSi(110) from RuF5, in which the co-reactant changes", "Thermal ALD from RuF5 and SiH4 and then H2, in which the film or its face changes"], "conditions": "RuF5 at 10 Pa for 2 s, then SiH4 at 100 Pa for 10 s, then H2 at 100 Pa for 10 s, each followed by 5 s in vacuum. Single RuF5 units are in equilibrium with larger molecules, which are taken to land as such units with no barrier. ", "method": {"slab": "The slab was cut from the crystal at rev-vdW-DF2's lattice (a = 2.931 Å), and is 6.3 Å thick, with its lowest 50% of atoms held and Ru and Si outermost. In rev-vdW-DF2 it had the lowest surface energy of 8 endings of 5 low-index faces that aren't polar, each in its smallest cell, at chemical potentials midway between those of the film's equilibria with its two neighbouring solids.", "dft": "Plane-wave PAW DFT in our DFT code. Each adsorbed fragment and each step was calculated alone on a slab about 11 to 14 Å wide. Learned potentials proposed poses and paths, and rev-vdW-DF2 gave the structures and the adsorbates' harmonic vibrations. r²SCAN+rVV10, optB88-vdW and RPBE are single points on those. optB88-vdW is close kin to rev-vdW-DF2, so their agreement shows little. RPBE has no dispersion, and can leave a molecule unbound on those structures, which acts as a false barrier to its landing, so its kinetics means little for bulky precursors.", "network": "The steps were listed by rule: the loss of each ligand, the scissions of small fragments, chosen transfers of H and of ligands, and the ways to volatile products. A step outside that list may be faster. A metal complex or silane that any of our cycles doses is taken only in the pose in which it lands, even where a step makes it on the face. Some have a form that is lower by 0.2 to about 2 eV, so such a step can be far too slow.", "rates": "Harmonic transition-state theory, on the adsorbates' own modes less a saddle's lowest, with those under 50 cm⁻¹ raised to that, and ideal gases with their full entropy. There's no tunnelling, and equivalent paths count once. Diffusion and a molecule's landing in its adsorbed state are assumed to have no barrier. An atom joins or leaves a solid, with no barrier, as a bare adatom. On a flat face a lone one usually lies well above the solid, so the last ligand may leave more easily at a real step or island. A metal atom can also do so with one of the face's O, as at a kink, and in a further run with one halogen. Either can give etching, which may or may not be real. Where DFT's layers of a compound film's own elements, or of Al or Zn, gather into islands, atoms also pass straight between those and the solids, which can speed etching as well as growth, though a step's values are a lone adatom's. Other atoms first have to leave theirs.", "simulation": "Our own mean-field rate equations, with 15 sites a nm² and nothing fitted to measurements, ran from the clean face for up to 100 cycles. Residues can go on building up for thousands, so even a growth that isn't marked as still changing may later fall, or stop. By-products never return, one with a metal, Si or B but no C or H leaves no faster than its vapour pressure in that functional allows (where it isn't also a reactant, and the calculated solids and 100 Pa of O2 can make it up; RPBE's is often many powers of ten above the others', and can give false etching), and the face keeps its structure. In a cycle, residues stay on top and block the face, and a solid that their chemical potentials favour is only noted. The precursor was also run by itself, on the steps that all its cycles on this face share, and once more with its metal's carbides, nitrides, oxides and phosphides free to grow and one atomic layer of the film within reach. Any carbon of its own can also become graphite, with no barrier, in a third such run, and in no other. In those three its own O, and its N except on a nitride, are crowded as its other fragments are. No other solid has a surface of its own, so the model can miss the growth of an oxide that ends a real window. The cycles ended sooner only where they repeated exactly, or were very slow to integrate. Any others are marked as still changing if their deposit varied by over 5% plus 0.005 atoms a nm² in the last 30, unless they swing. A swing's mean can depend on the time steps. The metal and each calculated compound of the film's two elements can grow, with no barrier to nucleation or to mixing, though a bare metal atom reaches a compound only through its pure solid, and one atomic layer of the earlier film can react in each cycle, or in the whole of a reactant's run by itself. Many windows rest on that depth. Si or B that nothing takes up stays adsorbed, so its dose limits itself by assumption. Bare foreign adatoms that are under 1e-20 a site name no solid, unless the face also holds islands of them, or bare carbon chains. A gas whose solids weren't calculated is assumed to have another halide's vapour pressure: RuF3 takes RhF3's and RuF4 takes RhF4's. In rev-vdW-DF2 at 300 °C, 37 pairs of one metal's like chlorides, bromides and iodides, of which at least one was under 100 Pa, differed by a mean 0.8 powers of ten (6% of the free energy of vaporisation), and Mo's and Rh's fluorides by up to 4.", "crowding": "A fragment's binding weakens as in DFT's layers of it, or of one with the same two or more atoms other than H, and steeply beyond the densest, which a small cell can make too sharp for a large ligand. Any other, and NH3, is raised by the layer's spreading pressure times its van der Waals footprint, and if it's volatile by at most its binding. Any attraction in DFT's layers is left out, unless single atoms gather into islands. A gas with a calculated vapour pressure counts as volatile above 1e-4 Pa, a sharp switch that can itself start or stop the growth. Only this cycle's own layers lend their curves, so another cycle on this face may crowd the same fragment differently. A molecule that may lie on top of the layer takes almost no room, so one that evaporates slowly can pile up past a layer. A metal complex's saddle is raised as its reactants are, and any other by the mean of its two sides. There are no hydrogen bonds between unlike species, so NH3 and H2O are hindered too much. In 5678 of our rev-vdW-DF2 calculations of a fragment or a saddle in a layer of another, made after this rule was chosen, the mean rise was 0.52 eV, and 0.80 eV by this rule, whose mean error was 0.50 eV (77% of the rises' mean size). 40% of those layers were of O, CO, Cl or F, and 75% on pure metals. A full layer can jam, since a step's products need their whole size in it, which can give a false lack of growth. Growth can be very sensitive to those sizes: making one residue 7% smaller cut one cycle's a hundredfold, and giving fragments that differ only in H their own sizes, in place of one, moved some onsets by over 200 K, in several functionals alike. The model also assumes that H crowds only H, that bare metal atoms crowd only each other, that a co-reactant's own O, N, halogen, Si, B, Al or Zn species crowd only each other (but for O beside a halide or oxide precursor), and that all the rest crowd each other. In DFT's layers those groups do crowd each other. The assumption stands in for a real layer's defects and for reactions on top of it, so the groups' amounts can add up to more than a real face holds. One further run has a single group."}, "checks_against_measurements": ["This model missed our pass mark against published processes (70% of each outcome right, and temperatures within 50 K, better than guessing their median and 75% in order). So did an earlier version, whose cases guided its changes. It ran at its own doses, on flat faces, and is fitted to no case, but wasn't built blind to any. Growth counted, self-limited or not, at any temperature that the paper tried, unless one foreign solid stayed favoured. The figures are rev-vdW-DF2's. Its new cases are too few for a pass. Of 6 processes that grew the metal, it grew it in 3, but all of those are just old cases with one more dose. In 6 that grew an oxide or a nitride, it grew no metal, but nothing else either. For 7 precursors, its temperatures of decomposition were a mean 219 K from the published ones (42% of the absolute temperature; +162 K with its sign), or 120 K (23%; +40 K) if their carbon can become graphite, against 85 K for guessing their median. Many of the published ones are only upper bounds, and one is disputed. On the old cases, which are no test of the changes, it grew the metal in 19 of the 24 that did (RPBE in 4, and rev-vdW-DF2 in 2 if every adsorbate crowds every other), and wrongly in 3 of the 11 that didn't. It was off by 78 K (16%; +58 K) in 18 lowest reported temperatures of growth, against 47 K for guessing, and by 267 K (50%; +255 K) in 8 of decomposition, or 126 K (24%; +37 K) with graphite, against 86 K. Temperatures outside 50 to 650 °C count as those ends, and without graphite 9 of the 15 precursors didn't decompose below 650 °C. Most of the processes that grew the metal burn the ligands of Ru, Rh or Ir, and none confirms the model's growth from a chloride, or of a silicide or an aluminide.", "Against the tabulated enthalpies of 26 whole reactions of 12 precursors (halides, carbonyls and RuO₄), for each molecule of precursor, the mean absolute error was 1.57 eV (47% of the mean size) in rev-vdW-DF2, 1.59 (47%) in r²SCAN+rVV10, 1.94 (57%) in optB88-vdW and 1.76 (52%) in RPBE. Every one was too far uphill in every method, so the methods' spread doesn't show this error. VASP repeated three of them in all but RPBE, and was a further 0.05 to 0.36 eV uphill (2% to 13% of the error). In rev-vdW-DF2, 93 differences between them of over 0.3 eV (5.1 on average) were 15% off, and 95% had the right sign. So rev-vdW-DF2 missed our pass mark (0.5 eV and 15%). For 3 that burn two precursors' ligands, the mean absolute error was 5.53 eV (8.9% of the mean size) in rev-vdW-DF2, 4.46 (7.1%) in r²SCAN+rVV10, 5.67 (9.1%) in optB88-vdW and 4.88 (7.8%) in RPBE. So rev-vdW-DF2 missed our pass mark (the same).", "Against 15 barriers of small molecules on Ru, Rh, Ir and NiAl, derived from measurements (three are those of functionals that match molecular beams, one of them RPBE), the mean absolute error was 0.41 eV (46% of the mean size) in rev-vdW-DF2, 0.50 (55%) in r²SCAN+rVV10, 0.35 (39%) in optB88-vdW and 0.16 (18%) in RPBE. On average rev-vdW-DF2 put the 7 from the gas 0.56 eV (77%) too low, the 5 splittings on the surface 0.29 eV (31%) too low and the 3 recombinations 0.28 eV (22%) too high. In rev-vdW-DF2, 29 differences between them of over 0.2 eV (0.87 on average) were 58% off, and 86% had the right sign. So rev-vdW-DF2 missed our pass mark (0.2 eV and 25%, with differences under 50% off and 85% right in sign). RPBE met it. Trends between faces are barely tested. No measured case had a halogen, a precursor or a large ligand, or was on Mo or a silicide.", "Against 9 binding energies of H, O and small molecules on Ru, Rh and Ir, derived from measurements, the mean absolute error was 0.33 eV (29% of the mean size) in rev-vdW-DF2, 0.49 (43%) in r²SCAN+rVV10, 0.33 (29%) in optB88-vdW and 0.29 (25%) in RPBE. In rev-vdW-DF2, all of them were too strong. RPBE's error is mostly that of NH₃ and two alkanes, which it binds too weakly or not at all. In rev-vdW-DF2, 7 differences between them of over 0.2 eV (0.61 on average) were 25% off, and 100% had the right sign. So rev-vdW-DF2 missed our pass mark (0.2 eV and 25%, with differences under 50% off and 85% right in sign). Trends between faces are barely tested. No measured case had a halogen, a precursor or a large ligand, or was on Mo or a compound."], "this_network": {"fragments": 26, "steps": {"with a saddle": 32, "with no saddle on their lowest proposed path": 1, "with an estimated top": 1, "dropped, since a fragment of theirs falls apart by itself": 1, "left out for want of a value": 1}, "layers": 7, "left_out": ["RuF5* + H* → RuF4* + HF*"]}, "how_steps_are_given": "All are for the bare face, and count from reactants that lie apart, so crowding changes them. A rate is the constant times each reactant's coverage, and a landing's is for one site at its dose's pressure. The lists of fastest steps rank only scissions, chosen transfers and desorption, and not additions or most other reverse steps, which may be faster.", "cycle": {"simulation": "rev-vdW-DF2's at 225 °C", "outcome": "self-limited growth, off the film's composition; a dose converts or removes nearly all of the main solid within reach, so the amounts may depend on that assumed depth", "its last cycle's balance for each Ru atom, to two figures, without traces but with side reactions, which an endless supply of gas can make huge": "2.7 [RuF5]2(g) + 0.11 RuF5(g) + 4.1 SiH4(g) → 0.5 Ru2Si3(s) + 4.5 RuF4(g) + 1.9 SiF4(g) + 0.45 SiHF3(g) + 0.07 SiH2F2(g) + 0.21 SiF2(g) + 8 H2(g)", "doubt": "For its gases to leave at 225 °C, the model's crowding has to weaken their binding: RuF4's by at least 1.7 eV. On a real face they may stay, or react in another way.", "route": "One closed route along that cycle's net flows, for one unit of Ru2Si3. Others run beside it, so its net reaction needn't be the balance. On balance this route takes up no H2.", "net": {"reaction": "[RuF5]2(g) + 11/2 SiH4(g) → Ru2Si3(s) + 5/2 SiF4(g) + 11 H2(g)", "electronic energy, and free energy at 200, 300 and 400 °C with each gas at 1 bar, in eV": {"rev-vdW-DF2": [-23.43, -27.19, -27.9, -28.64], "r²SCAN+rVV10": [-23.44, -27.2, -27.91, -28.65], "optB88-vdW": [-22.62, -26.38, -27.09, -27.83], "RPBE": [-21.64, -25.4, -26.11, -26.85]}, "by_other_methods": {"about": "Enthalpy at 298 K, partly from measurement. The gases and the solid's free atoms are in each method, in Gaussians, with rev-vdW-DF2's vibrations. It has no spin–orbit coupling, whose lowering of a heavy atom would put deposition further downhill. No rate or simulation uses it. Against the tabulated enthalpies of 12 reductions of gaseous halides and oxides by H₂, the mean absolute error was 0.46 eV (20% of the mean size) in ωB97M-V, 0.55 (23%) in ωB97M(2) and 0.35 (15%) in CCSD(T). So ωB97M-V missed our pass mark (0.5 eV and 15%). On the 26 reactions by which the slabs' methods were checked, the mean absolute error was 0.72 eV (21% of the mean size) in ωB97M-V, 0.85 (25%) in ωB97M(2) and 0.32 (9.4%) in CCSD(T). On the 3 that burn ligands, the mean absolute error was 1.68 eV (2.7% of the mean size) in ωB97M-V, 1.68 (2.7%) in ωB97M(2) and 0.32 (2.1%) in CCSD(T) (on the 1 that gave a value). No scored case had Rh or Ir.", "enthalpy_at_25_°C_eV": {"ωB97M-V": -26.57, "ωB97M(2)": -25.91}}}, "doses": [{"dose": "RuF5", "sum": "[RuF5]2(g) + 5/2 Si* → 2 Ru(s) + 5/2 SiF4(g)", "steps": [{"step": "[RuF5]2(g) → 2 RuF5*", "rev-vdW-DF2": [-6.46, 0.0, 3.6, 3.3, 1.7], "r²SCAN+rVV10": [-6.91, 0.0, 3.6, 3.6, 3.3], "optB88-vdW": [-7.44, 0.0, 3.6, 3.4, 2.2], "RPBE": [-5.09, 0.0, 0.9, -1.3, -2.8]}, {"step": "RuF5* → RuF4* + F*", "times": "2", "rev-vdW-DF2": [-0.75, 0.56, 4.6, 5.6, 6.4], "r²SCAN+rVV10": [-0.25, 0.78, 2.2, 3.6, 4.7], "optB88-vdW": [-0.79, 0.89, 1.0, 2.7, 3.8], "RPBE": [-0.36, 0.99, -0.1, 1.8], "bonds_at_the_saddle": "Ru–F 2.70 Å", "log10_prefactor": 10.5}, {"step": "RuF4* → RuF3* + F*", "times": "2", "rev-vdW-DF2": [-0.65, 0.68, 6.3, 7.6, 8.5], "r²SCAN+rVV10": [-0.85, 0.4, 9.3, 10.0, 10.6], "optB88-vdW": [-0.42, 0.92, 3.8, 5.5, 6.7], "RPBE": [-0.82, 0.66, 6.6, 7.8, 8.7], "bonds_at_the_saddle": "Ru–F 2.73 Å", "log10_prefactor": 13.6}, {"step": "RuF3* → RuF2* + F*", "times": "2", "rev-vdW-DF2": [-0.41, 0.28, 10.5, 11.0, 11.3], "r²SCAN+rVV10": [-0.35, 0.47, 8.5, 9.3, 9.9], "optB88-vdW": [-0.52, 0.22, 11.1, 11.5, 11.8], "RPBE": [-0.44, 0.18, 11.6, 11.9, 12.1], "bonds_at_the_saddle": "Ru–F 2.77 Å", "log10_prefactor": 13.4}, {"step": "RuF2* → RuF* + F*", "times": "2", "rev-vdW-DF2": [-0.79, 0.35, 9.6, 10.3, 10.7], "r²SCAN+rVV10": [-0.63, 0.55, 7.5, 8.6, 9.3], "optB88-vdW": [-0.89, 0.36, 9.5, 10.2, 10.7], "RPBE": [-1.04, 0.21, 11.2, 11.5, 11.8], "bonds_at_the_saddle": "Ru–F 3.04 Å", "log10_prefactor": 13.4}, {"step": "RuF* → Ru* + F*", "times": "2", "rev-vdW-DF2": [0.17, 0.77, 4.2, 5.6, 6.6], "r²SCAN+rVV10": [0.04, 0.81, 3.7, 5.2, 6.3], "optB88-vdW": [0.02, 0.7, 4.9, 6.2, 7.1], "RPBE": [0.15, 0.85, 3.3, 4.9, 6.0], "bonds_at_the_saddle": "Ru–F 2.03 Å", "log10_prefactor": 12.4}, {"step": "Si* + F* → SiF*", "times": "5/2", "rev-vdW-DF2": [-0.93, 0.11, 11.2, 11.4, 11.6], "r²SCAN+rVV10": [-1.11, 0.18, 10.4, 10.8, 11.0], "optB88-vdW": [-0.78, 0.16, 10.7, 11.0, 11.2], "RPBE": [-0.97, 0.18, 10.5, 10.8, 11.0], "bonds_at_the_saddle": "F–Si 2.13 Å", "log10_prefactor": 12.4}, {"step": "SiF* + F* → SiF2*", "times": "5/2", "note": "Its lowest proposed path only rose, with no saddle, so the barrier is a lower bound for that path.", "rev-vdW-DF2": [-0.8, 0.05, 11.6, 11.7, 11.8], "r²SCAN+rVV10": [-0.88, 0.06, 11.6, 11.7, 11.8], "optB88-vdW": [-0.72, 0.07, 11.4, 11.6, 11.7], "RPBE": [-0.76, 0.12, 10.9, 11.1, 11.3], "log10_prefactor": 12.2}, {"step": "SiF2* + F* → SiF3*", "times": "5/2", "rev-vdW-DF2": [-0.6, 0.28, 9.6, 10.2, 10.5], "r²SCAN+rVV10": [-0.76, 0.3, 9.5, 10.1, 10.5], "optB88-vdW": [-0.55, 0.26, 9.9, 10.4, 10.7], "RPBE": [-0.62, 0.28, 9.6, 10.2, 10.5], "bonds_at_the_saddle": "Si–F 3.03 Å", "log10_prefactor": 12.7}, {"step": "SiF3* + F* → SiF4*", "times": "5/2", "note": "Its top is the highest of several saddles.", "rev-vdW-DF2": [0.3, 1.17, -0.1, 2.0, 3.6], "r²SCAN+rVV10": [0.22, 1.16, 0.0, 2.2, 3.7], "optB88-vdW": [0.38, 1.27, -1.2, 1.1, 2.8], "RPBE": [0.06, 1.37, -2.2, 0.3, 2.1], "bonds_at_the_saddle": "Si–F 2.13 Å", "log10_prefactor": 12.3}, {"step": "SiF4* → SiF4(g)", "times": "5/2", "rev-vdW-DF2": [0.2, 0.2, 13.0, 13.1, 13.1], "r²SCAN+rVV10": [0.27, 0.27, 12.4, 12.7, 12.9], "optB88-vdW": [0.28, 0.28, 12.3, 12.7, 12.9], "RPBE": [-0.1, 0.0, 13.0, 13.1, 13.1], "log10_prefactor": 14.9}, {"step": "Ru* → Ru(s)", "times": "2", "reaction_energy_eV": {"rev-vdW-DF2": -1.86, "r²SCAN+rVV10": -1.65, "optB88-vdW": -1.77, "RPBE": -1.63}}]}, {"dose": "SiH4", "sum": "2 Ru(s) + 11/2 SiH4(g) → Ru2Si3(s) + 11 H2(g) + 5/2 Si*", "steps": [{"step": "SiH4(g) → SiH4*", "times": "11/2", "rev-vdW-DF2": [-1.57, 0.0, 5.2, 5.1, 5.1], "r²SCAN+rVV10": [-1.78, 0.0, 5.2, 5.1, 5.1], "optB88-vdW": [-1.37, 0.0, 5.2, 5.1, 5.1], "RPBE": [-0.94, 0.0, 5.2, 5.1, 5.1]}, {"step": "SiH4* → SiH3* + H*, with no saddle by assumption", "times": "11/2", "note": "Many starts of SiH4* fell apart as they relaxed on the learned potential PET-MAD, so the simulation lets it split and rejoin with no saddle, beside any path that has one. DFT didn't test that.", "reaction_energy_eV": {"rev-vdW-DF2": 0.0, "r²SCAN+rVV10": 0.05, "optB88-vdW": -0.03, "RPBE": 0.03}}, {"step": "SiH3* → SiH2* + H*", "times": "11/2", "rev-vdW-DF2": [0.3, 0.61, 7.8, 8.9, 9.6], "r²SCAN+rVV10": [0.36, 0.72, 6.7, 7.9, 8.8], "optB88-vdW": [0.3, 0.64, 7.5, 8.6, 9.4], "RPBE": [0.33, 0.67, 7.2, 8.4, 9.2], "bonds_at_the_saddle": "Si–H 3.53 Å", "log10_prefactor": 14.2}, {"step": "SiH2* → SiH* + H*", "times": "11/2", "rev-vdW-DF2": [0.11, 0.44, 9.3, 10.0, 10.5], "r²SCAN+rVV10": [0.06, 0.43, 9.4, 10.1, 10.6], "optB88-vdW": [0.2, 0.55, 8.2, 9.1, 9.7], "RPBE": [0.21, 0.57, 8.0, 9.0, 9.6], "bonds_at_the_saddle": "Si–H 3.46 Å", "log10_prefactor": 13.9}, {"step": "SiH* → Si* + H*", "times": "11/2", "rev-vdW-DF2": [0.17, 0.42, 9.6, 10.3, 10.8], "r²SCAN+rVV10": [0.28, 0.58, 8.0, 9.0, 9.7], "optB88-vdW": [0.19, 0.46, 9.2, 9.9, 10.5], "RPBE": [0.26, 0.51, 8.6, 9.5, 10.1], "bonds_at_the_saddle": "Si–H 2.82 Å", "log10_prefactor": 14.0}, {"step": "Ru(s) + Si* → RuSi(s)", "times": "2", "reaction_energy_eV": {"rev-vdW-DF2": -1.31, "r²SCAN+rVV10": -1.58, "optB88-vdW": -1.2, "RPBE": -1.47}}, {"step": "2 RuSi(s) + Si* → Ru2Si3(s)", "reaction_energy_eV": {"rev-vdW-DF2": -0.74, "r²SCAN+rVV10": -0.75, "optB88-vdW": -0.87, "RPBE": -0.83}}, {"step": "2 H* → H2*", "times": "11", "rev-vdW-DF2": [0.1, 0.2, 10.9, 11.2, 11.5], "r²SCAN+rVV10": [0.07, 0.17, 11.2, 11.5, 11.7], "optB88-vdW": [0.12, 0.24, 10.4, 10.8, 11.2], "RPBE": [0.05, 0.16, 11.3, 11.6, 11.8], "bonds_at_the_saddle": "H–H 1.32 Å", "log10_prefactor": 12.9}, {"step": "H2* → H2(g)", "times": "11", "rev-vdW-DF2": [0.35, 0.35, 11.5, 12.1, 12.4], "r²SCAN+rVV10": [0.48, 0.48, 10.1, 10.9, 11.4], "optB88-vdW": [0.26, 0.26, 12.5, 12.8, 13.1], "RPBE": [0.13, 0.13, 13.0, 13.1, 13.1], "log10_prefactor": 15.1}]}]}, "competing_reactions": {"fastest_steps_of_each_reactant_and_ligand": {"RuF5*": [{"step": "RuF5* → RuF4* + F*", "values": "as above"}, {"step": "RuF5* + Si* → RuF4* + SiF*", "rev-vdW-DF2": [-1.68, 0.61, 3.2, 4.3, 5.1], "r²SCAN+rVV10": [-1.36, 0.8, 1.0, 2.6, 3.6], "optB88-vdW": [-1.57, 0.88, 0.2, 1.9, 3.0], "RPBE": [-1.33, 1.11, -2.2, -0.1, 1.3], "bonds_at_the_saddle": "Ru–F 2.05 Å, F–Si 2.70 Å", "log10_prefactor": 9.6}, {"step": "RuF5* + SiH3* → RuF4* + SiH3F*", "note": "In DFT further bonds parted beyond its top.", "rev-vdW-DF2": [-1.38, 0.89, 0.5, 2.1, 3.2], "r²SCAN+rVV10": [-1.03, 1.19, -2.8, -0.6, 0.9], "optB88-vdW": [-1.22, 1.2, -2.9, -0.7, 0.9], "RPBE": [-0.92, 1.5, -6.1, -3.3, -1.4], "bonds_at_the_saddle": "Ru–F 1.98 Å, F–Si 2.82 Å", "log10_prefactor": 9.9}, {"step": "RuF5* → RuF5(g)", "rev-vdW-DF2": [4.15, 4.15, -27.5, -19.9, -14.7], "r²SCAN+rVV10": [4.54, 4.54, -31.6, -23.4, -17.6], "optB88-vdW": [4.68, 4.68, -33.1, -24.5, -18.6], "RPBE": [3.16, 3.16, -17.0, -11.2, -7.3], "log10_prefactor": 16.6}], "SiH4*": [{"step": "SiH4* → SiH3* + H*, with no saddle by assumption", "values": "as above"}, {"step": "SiH4* → SiH3* + H*", "rev-vdW-DF2": [0.0, 0.35, 10.1, 10.7, 11.2], "r²SCAN+rVV10": [0.05, 0.44, 9.2, 9.9, 10.5], "optB88-vdW": [-0.03, 0.36, 10.1, 10.7, 11.2], "RPBE": [0.03, 0.41, 9.6, 10.3, 10.8], "bonds_at_the_saddle": "Si–H 3.26 Å", "log10_prefactor": 13.9}, {"step": "SiH4* + F* → SiH3* + HF*", "rev-vdW-DF2": [0.86, 1.25, 0.5, 2.7, 4.3], "r²SCAN+rVV10": [0.96, 1.35, -0.6, 1.8, 3.5], "optB88-vdW": [0.97, 1.38, -1.0, 1.5, 3.3], "RPBE": [0.7, 1.36, -0.7, 1.7, 3.4], "bonds_at_the_saddle": "Si–H 2.30 Å, H–F 1.41 Å", "log10_prefactor": 13.7}, {"step": "SiH4* → SiH4(g)", "rev-vdW-DF2": [1.57, 1.57, -0.4, 2.4, 4.4], "r²SCAN+rVV10": [1.78, 1.78, -2.7, 0.5, 2.8], "optB88-vdW": [1.37, 1.37, 1.7, 4.2, 5.9], "RPBE": [0.94, 0.94, 6.3, 7.9, 9.1], "log10_prefactor": 16.2}], "H2*": [{"step": "H2* → 2 H*", "rev-vdW-DF2": [-0.1, 0.09, 12.7, 12.8, 12.8], "r²SCAN+rVV10": [-0.07, 0.09, 12.7, 12.8, 12.8], "optB88-vdW": [-0.12, 0.12, 12.4, 12.5, 12.6], "RPBE": [-0.05, 0.1, 12.6, 12.7, 12.8], "bonds_at_the_saddle": "H–H 1.32 Å", "log10_prefactor": 13.6}, {"step": "H2* → H2(g)", "values": "as above"}, {"step": "H2* + F* → HF* + H*", "rev-vdW-DF2": [0.75, 0.94, 2.9, 4.6, 5.8], "r²SCAN+rVV10": [0.84, 0.98, 2.5, 4.2, 5.5], "optB88-vdW": [0.87, 1.06, 1.6, 3.5, 4.9], "RPBE": [0.62, 1.04, 1.9, 3.7, 5.0], "bonds_at_the_saddle": "H–H 0.94 Å, H–F 1.42 Å", "log10_prefactor": 12.9}]}, "the_precursor_alone": {"gases_given_off_less_taken_up_per_nm2": {"RuF5(g)": -11, "SiF4(g)": 7.5, "RuF4(g)": 2.0, "[RuF5]2(g)": -0.13}, "left_on_each_nm2": {"F*": 17}, "doubt": "On a real face they may stay, or react in another way.", "one_of_its_routes": "RuF5(g) → RuF4(g) + F*", "steps": [{"step": "RuF5(g) → RuF5*", "rev-vdW-DF2": [-4.15, 0.0, 1.9, 3.3, 3.7], "r²SCAN+rVV10": [-4.54, 0.0, 0.1, 2.0, 3.2], "optB88-vdW": [-4.68, 0.0, 1.5, 3.7], "RPBE": [-3.16, 0.0, 3.8, 3.7, 3.7]}, {"step": "RuF5* → RuF4* + F*", "values": "as above"}, {"step": "RuF4* → RuF4(g)", "rev-vdW-DF2": [3.77, 3.77, -20.2, -13.4, -8.6], "r²SCAN+rVV10": [3.48, 3.48, -17.1, -10.8, -6.4], "optB88-vdW": [4.17, 4.17, -24.4, -16.8, -11.6], "RPBE": [2.31, 2.31, -4.6, -0.5, 2.4], "log10_prefactor": 19.8}]}, "by_thermodynamics": {"RuF5": {"reaction": "5/2 RuSi(s) + [RuF5]2(g) → 9/2 Ru(s) + 5/2 SiF4(g)", "electronic energy, and free energy at 200, 300 and 400 °C with each gas at 1 bar, in eV": {"rev-vdW-DF2": [-16.35, -17.28, -17.48, -17.66], "r²SCAN+rVV10": [-16.0, -16.94, -17.13, -17.31], "optB88-vdW": [-16.63, -17.57, -17.76, -17.94], "RPBE": [-15.63, -16.57, -16.76, -16.94]}}, "SiH4": {"reaction": "2 RuSi(s) + SiH4(g) → Ru2Si3(s) + 2 H2(g)", "electronic energy, and free energy at 200, 300 and 400 °C with each gas at 1 bar, in eV": {"rev-vdW-DF2": [-0.82, -1.31, -1.4, -1.49], "r²SCAN+rVV10": [-0.67, -1.16, -1.25, -1.34], "optB88-vdW": [-0.82, -1.3, -1.39, -1.49], "RPBE": [-0.56, -1.05, -1.14, -1.23]}}, "H2": "none"}}, "simulated_growth": {"about": "Simulated every 25 °C. Growth is the metal's atoms a nm² in the last cycle, and counts from 0.15. That deposit may then still be changing, by tenfold or more. What one reactant deposits otherwise is named at about that share, and etching is a net loss of the metal. Such rates assume an endless supply of gas. Self-limited growth needn't be saturated, since the cycle may clear the residues that stop a reactant by itself. A window is where growth is self-limited, the metal's share of the deposit is within 9 at.% of the film's, the precursor doesn't go on depositing with its residues, and no foreign solid is named. One is named only if it's favoured at the end of every dose (in unlimited growth, of the precursor's), among the elements and the incomplete set of compounds, nearly all binary, that were calculated. The face also has to hold over one atom a nm² of each of its foreign elements, even if only in whole ligands, so a solid may be favoured within a window too. Of several, the one that gains most for each of its atoms is named, though another may be more stable. All four functionals put every checked deposition from a halide, a carbonyl or RuO4 too far uphill, by about half of its enthalpy's mean size, so a lack of growth, or etching, may be false even where they agree.", "doubt": "That rate is an upper bound, and the pressure can be several powers of ten off, so any etching, onset or end of growth there is unsure. Near or below the simulated amounts of F*, DFT's layers rebuild the face or react, so their saturation is unsure, and a real face may go on reacting.", "rev-vdW-DF2": {"outcomes": {"50 to 650 °C": "self-limited growth, off the film's composition; a dose converts or removes nearly all of the main solid within reach, so the amounts may depend on that assumed depth"}, "°C": [100, 150, 250, 350], "Ru in a cycle": [12, 12, 12, 9.9, 10, 12, 20], "Si in a cycle": [19, 19, 18, 15, 15, 17, 30], "Ru from the precursor alone": [0, 0, 0, 0, 0, 0, 0]}, "r²SCAN+rVV10": {"outcomes": {"50 to 75 °C": "self-limited growth, off the film's composition", "100 to 650 °C": "self-limited growth, off the film's composition; a dose converts or removes nearly all of the main solid within reach, so the amounts may depend on that assumed depth"}, "°C": [100, 150, 250, 350], "Ru in a cycle": [10, 12, 12, 11, 11, 7.1, 9.5], "Si in a cycle": [16, 17, 17, 17, 16, 11, 14], "Ru from the precursor alone": [0, 0, 0.011, 0, 0, 0, 0]}, "optB88-vdW": {"outcomes": {"50 °C": "no growth of RuSi", "75 to 150 °C": "self-limited growth, off the film's composition", "175 to 250 °C": "self-limited growth, off the film's composition; a dose converts or removes nearly all of the main solid within reach, so the amounts may depend on that assumed depth", "275 to 300 °C": "no growth of RuSi; a dose converts or removes nearly all of the main solid within reach, so the amounts may depend on that assumed depth", "325 to 650 °C": "self-limited growth, off the film's composition; a dose converts or removes nearly all of the main solid within reach, so the amounts may depend on that assumed depth"}, "°C": [100, 150, 250, 350], "Ru in a cycle": [2.7, 10, 19, 0.16, 0.1, 0.29, 1.3], "Si in a cycle": [4.0, 16, 28, 0.23, 0.16, 0.44, 1.9], "Ru from the precursor alone": [0.027, 0, 0, 0, 0, 0, 0], "at_50_°C_where_the_cycles_give_no_growth": {"left_on_each_nm2": {"Si*": 14, "RuF5*": 4.0}, "most_limiting_step": "RuF5* → RuF4* + F*, in the dose and purge of SiH4. Its barrier on the bare face is 0.89 eV. Made ten times faster both ways, it raises the growth a few cycles later from 0.053 to 0.49, the most of 24 tried that pile up no residue."}}, "RPBE": {"outcomes": {"50 to 100 °C": "no growth of RuSi", "125 to 225 °C": "self-limited growth, off the film's composition", "250 °C": "self-limited growth, off the film's composition; a dose converts or removes nearly all of the main solid within reach, so the amounts may depend on that assumed depth", "275 to 400 °C": "no growth of RuSi; a dose converts or removes nearly all of the main solid within reach, so the amounts may depend on that assumed depth", "425 to 650 °C": "self-limited growth, off the film's composition; a dose converts or removes nearly all of the main solid within reach, so the amounts may depend on that assumed depth"}, "°C": [100, 150, 250, 350], "Ru in a cycle": [0, 2.5, 0.58, 0, 0.021, 0.09], "Si in a cycle": [0, 3.8, 4.7, 0.87, 0.0062, 0.032, 0.14], "Ru from the precursor alone": [0, 0, 0, 0, 0, 0, 0], "at_100_°C_where_the_cycles_give_no_growth": {"left_on_each_nm2": {"Si*": 13, "RuF5*": 3.2}, "most_limiting_step": "RuF5* → RuF4* + F*, in the dose and purge of SiH4. Its barrier on the bare face is 0.99 eV. Made ten times faster both ways, it raises the growth a few cycles later from 9.1e-05 to 0.89, the most of 29 tried that pile up no residue."}}, "rev-vdW-DF2, if every adsorbate crowds every other": {"50 °C": "self-limited growth, off the film's composition", "75 to 275 °C": "no growth of RuSi", "300 to 375 °C": "self-limited growth, off the film's composition", "400 to 500 °C": "self-limited growth, off the film's composition; a dose converts or removes nearly all of the main solid within reach, so the amounts may depend on that assumed depth", "525 to 625 °C": "self-limited growth, off the film's composition", "650 °C": "self-limited growth, off the film's composition; a dose converts or removes nearly all of the main solid within reach, so the amounts may depend on that assumed depth"}, "rev-vdW-DF2, if a metal atom can join or leave the film with one halogen, as at a kink": {"50 to 650 °C": "self-limited growth, off the film's composition; a dose converts or removes nearly all of the main solid within reach, so the amounts may depend on that assumed depth"}}, "one_simulated_cycle": {"about": "Cycle 4 of rev-vdW-DF2's simulation at 225 °C, on each nm². Only the largest amounts are given.", "doses": [{"dose": "RuF5", "gases_given_off_less_taken_up": {"RuF4(g)": 51, "[RuF5]2(g)": -30, "SiF4(g)": 21, "SiF2(g)": 2.3, "RuF5(g)": -1.2, "[RuF5]3(g)": -0.13}, "left_after_its_purge": {"F*": 17}, "change_in_solids": {"Ru(s)": 17, "Ru2Si3(s)": -3.0}}, {"dose": "SiH4", "gases_given_off_less_taken_up": {"H2(g)": 89, "SiH4(g)": -46, "SiHF3(g)": 5.0, "SiH2F2(g)": 0.78, "SiF2(g)": 0.025}, "left_after_its_purge": {"Si*": 14}, "change_in_solids": {"Ru(s)": -17, "Ru2Si3(s)": 8.6}}, {"dose": "H2", "gases_given_off_less_taken_up": {}, "left_after_its_purge": {"Si*": 14}, "change_in_solids": {}}]}, "simulated_window_up_to_400_°C": {"rev-vdW-DF2": "none", "r²SCAN+rVV10": "none", "optB88-vdW": "none", "RPBE": "none", "agreement": "No functional has one.", "rev-vdW-DF2, if every adsorbate crowds every other": "none", "rev-vdW-DF2, if the steps whose tops weren't found have no barrier": "none", "rev-vdW-DF2, if a metal atom can join or leave the film with one halogen, as at a kink": "none", "self-limited growth, without the window's other conditions": {"rev-vdW-DF2": "50 to 400 °C", "r²SCAN+rVV10": "50 to 400 °C", "RPBE": "125 to 250 °C"}}}